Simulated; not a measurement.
{"material": "KNbO₃/CaTiO₃ on LaAl₀.₇₅Lu₀.₂₅O₃(001)", "family": "junctions of perovskite oxides", "design": {"substrate": "LaAl0.75Lu0.25O3", "face": "001", "first": "KNbO3", "second": "CaTiO3"}, "junction": "KNbO₃/CaTiO₃ on LaAl₀.₇₅Lu₀.₂₅O₃(001)", "structure": "perovskite", "substrate": "LaAl₀.₇₅Lu₀.₂₅O₃", "face": "(001)", "method": {"program": "dft", "version": "0.2.0 for most permittivities and relaxations of superlattices", "settings": "PAW at 520 eV. Each layer is relaxed in r²SCAN as a strained bulk crystal. Its band edges are those of a dielectric-dependent hybrid, which is PBE0 with its share of exact exchange set once to the inverse of the layer's electronic permittivity in r²SCAN. r²SCAN adds the shifts from a finer k-mesh and from spin–orbit coupling. The potentials at the atoms of an r²SCAN superlattice line up the two layers, whose middles are held while the interfaces relax, and the barriers are the mean of its two interfaces'."}, "check_against_measurements": {"summary": "The barrier for holes was compared with five measured junctions (Schafranek et al., 2011; Treske et al., 2015; Baniecki et al., 2017; Kim et al., 2019; Hoffmann et al., 2026), which are too few for a verdict. Two of the five are photoemission values that their authors think 0.3 and 0.4 eV too small, and two more junctions were left out since laboratories disagree. Its mean error was 0.58 eV in a value, more than the measured values' mean size of 0.34 eV, and 0.43 eV in a change between two junctions, which beats predicting no change (0.73 eV) only through one of the five. Two barriers calculated as 1.1 eV were measured as 0.16 and 0.30 eV, and one calculated as −0.54 eV as 0.15 eV. HSE06, which hadn't been chosen beforehand, did better on the same five, with 0.37 eV in a value and 0.16 eV in a change. The barrier for electrons did worse than predicting no change, with a mean error of 1.2 eV on six junctions, whose values were derived from valence offsets and gaps, or from tunnelling fits that their authors call underestimates (Kim et al., 2017 and 2019; Cho et al., 2021). Alloys and the gaps are unchecked.", "properties": {"barrier for holes": {"bar": "missed, with too few cases, an error in a change of 0.43 eV, against a bar of 0.35 and 0.73 for predicting no change, and an error in a value of 0.58 eV, against a bar of 0.17", "least_change_taken_as_resolved": "0.75 eV"}}, "failed": {"barrier for electrons": "an error in a change of 0.83 eV, against a bar of 0.13 and 0.27 for predicting no change"}}, "warnings": "An alloy is one small ordered cell, the interfaces are undoped, and the atoms don't vibrate. Whether a layer could be grown, or would relax its strain, separate or take another structure, is untested. Each bulk layer keeps a centre of inversion, so a ferroelectric is calculated unpolarised. The superlattice's free planes can polarise. In five junctions with a titanate, barring their moves in the plane changed the r²SCAN line-up by up to 0.05 eV. Relaxed in the DFT code's r²SCAN, eleven alloys' lattice constants lay from 0.1% below to 0.8% above the interpolated ones, so an alloy's strains can be out by that much. Two B cations in equal amounts are in rock-salt order, whose gap may be far from a random alloy's. The layers share an AO plane at one interface and a BO₂ plane at the other, and the barriers are the mean of the two. Those planes leave no charge even where the cations' valences differ, so any electron gas is left out.", "definitions": "The barrier for electrons is the second layer's conduction edge less the first's, and that for holes is the first's valence edge less the second's. Of the four methods, the last is the result, and the only one that the check against measurements speaks of. The substrate only sets the lattice in the plane. Strain is positive under tension, against a lattice that in an alloy is interpolated linearly between calculated ones.", "barriers_from_the_first_layer_into_the_second_eV": {"r²SCAN": {"electrons": 0.669, "holes": 0.039}, "HSE06": {"electrons": 0.907, "holes": 0.011}, "dielectric-dependent hybrid": {"electrons": 0.835, "holes": -0.005}, "that hybrid with spin–orbit coupling": {"electrons": 0.872, "holes": -0.007}}, "calculated_alignment": "between straddling and staggered, as one barrier is under 0.1 eV", "layers": [{"material": "KNbO₃", "is_an_ordered_model_of_an_alloy": false, "strains_along_the_cell_vectors_in_the_plane_percent": [-2.67, -2.67], "principal_strains_in_the_plane_percent": [-2.67, -2.67], "strain_along_the_growth_percent": 1.09, "mean_bonds_A": {"Nb–O": 1.97}, "mean_B_O_B_angles_degrees": {"in the plane": 180.0, "across the plane": 180.0}, "electronic_permittivity_r2scan": 5.61, "share_of_exact_exchange": 0.178, "orbitals_of_the_edges_r2scan": {"valence": {"O 2p": 0.999}, "conduction": {"Nb 4d": 1.0}}, "gap_eV": {"r²SCAN": 2.01, "HSE06": 2.904, "dielectric-dependent hybrid": 3.038, "that hybrid with spin–orbit coupling": 2.993}, "structure_before_relaxing_A": {"symbols": ["O", "O", "O", "O", "O", "O", "O", "O", "O", "O", "O", "O", "Nb", "Nb", "Nb", "Nb", "K", "K", "K", "K"], "cell": [[5.501, 0.0, 0.0], [0.0, 5.501, 0.0], [0.0, 0.0, 8.122913]], "positions": [[1.237725, 1.512775, -0.203102], [3.988225, 1.237725, 0.203102], [1.512775, 4.263275, -0.203102], [4.263275, 3.988225, 0.203102], [0.275011, 0.0, 2.030728], [2.475489, 2.7505, 2.030728], [1.237725, 1.512775, 4.264558], [3.988225, 1.237725, 3.858355], [1.512775, 4.263275, 4.264558], [4.263275, 3.988225, 3.858355], [-0.275011, 0.0, 6.092184], [3.025511, 2.7505, 6.092184], [0.0, 0.0, 0.0], [2.7505, 2.7505, 0.0], [0.0, 0.0, 4.061456], [2.7505, 2.7505, 4.061456], [2.7505, 0.0, 2.030728], [0.0, 2.7505, 2.030728], [2.7505, 0.0, 6.092184], [0.0, 2.7505, 6.092184]]}, "structure_after_relaxing_A": {"symbols": ["O", "O", "O", "O", "O", "O", "O", "O", "O", "O", "O", "O", "Nb", "Nb", "Nb", "Nb", "K", "K", "K", "K"], "cell": [[5.501, 0.0, 0.0], [0.0, 5.501, 0.0], [0.0, 0.0, 8.079237]], "positions": [[1.375008, 1.375492, 8.079298], [4.125508, 1.375008, -6.1e-05], [1.375492, 4.125992, 8.079298], [4.125992, 4.125508, -6.1e-05], [-6.2e-05, -2e-05, 2.019809], [2.750562, 2.75048, 2.019809], [1.375008, 1.375492, 4.039558], [4.125508, 1.375008, 4.03968], [1.375492, 4.125992, 4.039558], [4.125992, 4.125508, 4.03968], [5.501062, 2e-05, 6.059428], [2.750438, 2.75052, 6.059428], [0.0, 0.0, 0.0], [2.7505, 2.7505, 0.0], [0.0, 0.0, 4.039619], [2.7505, 2.7505, 4.039619], [2.750531, -6e-06, 2.019809], [-3.1e-05, 2.750494, 2.019809], [2.750469, 6e-06, 6.059428], [3.1e-05, 2.750506, 6.059428]]}}, {"material": "CaTiO₃", "is_an_ordered_model_of_an_alloy": false, "strains_along_the_cell_vectors_in_the_plane_percent": [1.85, 1.85], "principal_strains_in_the_plane_percent": [1.85, 1.85], "strain_along_the_growth_percent": -1.23, "mean_bonds_A": {"Ti–O": 1.971}, "mean_B_O_B_angles_degrees": {"in the plane": 156.1, "across the plane": 153.4}, "electronic_permittivity_r2scan": 5.68, "share_of_exact_exchange": 0.176, "orbitals_of_the_edges_r2scan": {"valence": {"O 2p": 0.993}, "conduction": {"O 2p": 0.023, "Ti 3d": 0.977}}, "gap_eV": {"r²SCAN": 2.718, "HSE06": 3.822, "dielectric-dependent hybrid": 3.867, "that hybrid with spin–orbit coupling": 3.858}, "structure_before_relaxing_A": {"symbols": ["O", "O", "O", "O", "O", "O", "O", "O", "O", "O", "O", "O", "Ti", "Ti", "Ti", "Ti", "Ca", "Ca", "Ca", "Ca"], "cell": [[5.501, 0.0, 0.0], [0.0, 5.501, 0.0], [0.0, 0.0, 7.554386]], "positions": [[1.237725, 1.512775, -0.188864], [3.988225, 1.237725, 0.188864], [1.512775, 4.263275, -0.188864], [4.263275, 3.988225, 0.188864], [0.275044, 0.0, 1.888597], [2.475456, 2.7505, 1.888597], [1.237725, 1.512775, 3.966057], [3.988225, 1.237725, 3.588329], [1.512775, 4.263275, 3.966057], [4.263275, 3.988225, 3.588329], [-0.275044, 0.0, 5.66579], [3.025544, 2.7505, 5.66579], [0.0, 0.0, 0.0], [2.7505, 2.7505, 0.0], [0.0, 0.0, 3.777193], [2.7505, 2.7505, 3.777193], [2.7505, 0.0, 1.888597], [0.0, 2.7505, 1.888597], [2.7505, 0.0, 5.66579], [0.0, 2.7505, 5.66579]]}, "structure_after_relaxing_A": {"symbols": ["O", "O", "O", "O", "O", "O", "O", "O", "O", "O", "O", "O", "Ti", "Ti", "Ti", "Ti", "Ca", "Ca", "Ca", "Ca"], "cell": [[5.501, 0.0, 0.0], [0.0, 5.501, 0.0], [0.0, 0.0, 7.544368]], "positions": [[1.185332, 1.567143, 7.234352], [3.935832, 1.183357, 0.310016], [1.565168, 4.317643, 7.234352], [4.315668, 3.933857, 0.310016], [0.434184, 0.1032, 1.886092], [2.316316, 2.8537, 1.886092], [1.185332, 1.567143, 4.0822], [3.935832, 1.183357, 3.462168], [1.565168, 4.317643, 4.0822], [4.315668, 3.933857, 3.462168], [5.066816, -0.1032, 5.658276], [3.184684, 2.6473, 5.658276], [0.0, 0.0, 0.0], [2.7505, 2.7505, 0.0], [-0.0, 0.0, 3.772184], [2.7505, 2.7505, 3.772184], [2.791611, -0.210058, 1.886092], [-0.041111, 2.540442, 1.886092], [2.709389, 0.210058, 5.658276], [0.041111, 2.960558, 5.658276]]}}], "superlattice": {"thicknesses_A": {"CaTiO₃": 20.7, "KNbO₃": 26.3}, "atoms_held": [1, 3, 6, 8, 11, 14, 17, 20, 23, 26, 29, 31, 34, 36, 39, 42, 45, 48, 51, 53, 56, 59, 63, 66, 70, 73, 76, 79, 82, 85, 89, 92, 95, 98, 102, 105, 108, 111, 115, 118], "structure_before_relaxing_A": {"symbols": ["O", "O", "O", "O", "O", "O", "O", "O", "O", "O", "O", "O", "O", "O", "O", "O", "O", "O", "O", "O", "O", "O", "O", "O", "O", "O", "O", "O", "O", "O", "O", "O", "O", "Ti", "Ti", "Ti", "Ti", "Ti", "Ti", "Ti", "Ti", "Ti", "Ti", "Ti", "Ca", "Ca", "Ca", "Ca", "Ca", "Ca", "Ca", "Ca", "Ca", "Ca", "Ca", "O", "O", "O", "O", "O", "O", "O", "O", "O", "O", "O", "O", "O", "O", "O", "O", "O", "O", "O", "O", "O", "O", "O", "O", "O", "O", "O", "O", "O", "O", "O", "O", "O", "O", "O", "O", "O", "O", "O", "Nb", "Nb", "Nb", "Nb", "Nb", "Nb", "Nb", "Nb", "Nb", "Nb", "Nb", "Nb", "Nb", "K", "K", "K", "K", "K", "K", "K", "K", "K", "K", "K", "K", "K"], "cell": [[5.501, 0.0, 0.0], [0.0, 5.501, 0.0], [0.0, 0.0, 47.004532]], "positions": [[1.185332, 1.567143, 46.694516], [1.185332, 1.567143, 7.234352], [1.185332, 1.567143, 14.77872], [3.935832, 1.183357, 7.854384], [3.935832, 1.183357, 15.398752], [1.565168, 4.317643, 46.694516], [1.565168, 4.317643, 7.234352], [1.565168, 4.317643, 14.77872], [4.315668, 3.933857, 7.854384], [4.315668, 3.933857, 15.398752], [0.434184, 0.1032, 1.886092], [0.434184, 0.1032, 9.43046], [0.434184, 0.1032, 16.974828], [2.316316, 2.8537, 1.886092], [2.316316, 2.8537, 9.43046], [2.316316, 2.8537, 16.974828], [1.185332, 1.567143, 4.0822], [1.185332, 1.567143, 11.626568], [1.185332, 1.567143, 19.170936], [3.935832, 1.183357, 3.462168], [3.935832, 1.183357, 11.006536], [3.935832, 1.183357, 18.550904], [1.565168, 4.317643, 4.0822], [1.565168, 4.317643, 11.626568], [1.565168, 4.317643, 19.170936], [4.315668, 3.933857, 3.462168], [4.315668, 3.933857, 11.006536], [4.315668, 3.933857, 18.550904], [5.066816, 5.3978, 5.658276], [5.066816, 5.3978, 13.202644], [3.184684, 2.6473, 5.658276], [3.184684, 2.6473, 13.202644], [3.184684, 2.6473, 20.747012], [0.0, 0.0, 0.0], [0.0, 0.0, 7.544368], [0.0, 0.0, 15.088736], [2.7505, 2.7505, 7.544368], [2.7505, 2.7505, 15.088736], [0.0, 0.0, 3.772184], [0.0, 0.0, 11.316552], [0.0, 0.0, 18.86092], [2.7505, 2.7505, 3.772184], [2.7505, 2.7505, 11.316552], [2.7505, 2.7505, 18.86092], [2.791611, 5.290942, 1.886092], [2.791611, 5.290942, 9.43046], [2.791611, 5.290942, 16.974828], [5.459889, 2.540442, 1.886092], [5.459889, 2.540442, 9.43046], [5.459889, 2.540442, 16.974828], [2.709389, 0.210058, 5.658276], [2.709389, 0.210058, 13.202644], [0.041111, 2.960558, 5.658276], [0.041111, 2.960558, 13.202644], [0.041111, 2.960558, 20.747012], [1.375008, 1.375492, 22.766882], [1.375008, 1.375492, 30.846119], [1.375008, 1.375492, 38.925356], [4.125508, 1.375008, 22.76676], [4.125508, 1.375008, 30.845997], [4.125508, 1.375008, 38.925234], [4.125508, 1.375008, 47.004471], [1.375492, 4.125992, 22.766882], [1.375492, 4.125992, 30.846119], [1.375492, 4.125992, 38.925356], [4.125992, 4.125508, 22.76676], [4.125992, 4.125508, 30.845997], [4.125992, 4.125508, 38.925234], [4.125992, 4.125508, 47.004471], [5.500938, 5.50098, 24.78663], [5.500938, 5.50098, 32.865867], [5.500938, 5.50098, 40.945104], [2.750562, 2.75048, 24.78663], [2.750562, 2.75048, 32.865867], [2.750562, 2.75048, 40.945104], [1.375008, 1.375492, 26.806379], [1.375008, 1.375492, 34.885616], [1.375008, 1.375492, 42.964853], [4.125508, 1.375008, 26.806501], [4.125508, 1.375008, 34.885738], [4.125508, 1.375008, 42.964975], [1.375492, 4.125992, 26.806379], [1.375492, 4.125992, 34.885616], [1.375492, 4.125992, 42.964853], [4.125992, 4.125508, 26.806501], [4.125992, 4.125508, 34.885738], [4.125992, 4.125508, 42.964975], [6.2e-05, 2e-05, 20.747012], [6.2e-05, 2e-05, 28.826249], [6.2e-05, 2e-05, 36.905486], [6.2e-05, 2e-05, 44.984723], [2.750438, 2.75052, 28.826249], [2.750438, 2.75052, 36.905486], [2.750438, 2.75052, 44.984723], [0.0, 0.0, 22.766821], [0.0, 0.0, 30.846058], [0.0, 0.0, 38.925295], [2.7505, 2.7505, 22.766821], [2.7505, 2.7505, 30.846058], [2.7505, 2.7505, 38.925295], [2.7505, 2.7505, -0.0], [0.0, 0.0, 26.80644], [0.0, 0.0, 34.885677], [0.0, 0.0, 42.964914], [2.7505, 2.7505, 26.80644], [2.7505, 2.7505, 34.885677], [2.7505, 2.7505, 42.964914], [2.750531, 5.500994, 24.78663], [2.750531, 5.500994, 32.865867], [2.750531, 5.500994, 40.945104], [5.500969, 2.750494, 24.78663], [5.500969, 2.750494, 32.865867], [5.500969, 2.750494, 40.945104], [2.750469, 6e-06, 20.747012], [2.750469, 6e-06, 28.826249], [2.750469, 6e-06, 36.905486], [2.750469, 6e-06, 44.984723], [3.1e-05, 2.750506, 28.826249], [3.1e-05, 2.750506, 36.905486], [3.1e-05, 2.750506, 44.984723]]}, "structure_after_relaxing_A": {"symbols": ["O", "O", "O", "O", "O", "O", "O", "O", "O", "O", "O", "O", "O", "O", "O", "O", "O", "O", "O", "O", "O", "O", "O", "O", "O", "O", "O", "O", "O", "O", "O", "O", "O", "Ti", "Ti", "Ti", "Ti", "Ti", "Ti", "Ti", "Ti", "Ti", "Ti", "Ti", "Ca", "Ca", "Ca", "Ca", "Ca", "Ca", "Ca", "Ca", "Ca", "Ca", "Ca", "O", "O", "O", "O", "O", "O", "O", "O", "O", "O", "O", "O", "O", "O", "O", "O", "O", "O", "O", "O", "O", "O", "O", "O", "O", "O", "O", "O", "O", "O", "O", "O", "O", "O", "O", "O", "O", "O", "O", "Nb", "Nb", "Nb", "Nb", "Nb", "Nb", "Nb", "Nb", "Nb", "Nb", "Nb", "Nb", "Nb", "K", "K", "K", "K", "K", "K", "K", "K", "K", "K", "K", "K", "K"], "cell": [[5.501, 0.0, 0.0], [0.0, 5.501, 0.0], [0.0, 0.0, 47.004532]], "positions": [[1.214885, 1.52555, 46.917876], [1.185332, 1.567143, 7.234352], [1.155275, 1.547068, 14.760178], [3.935832, 1.183357, 7.854384], [3.918155, 1.131966, 15.379748], [1.51897, 4.297975, 46.917532], [1.565168, 4.317643, 7.234352], [1.588484, 4.298885, 14.782676], [4.315668, 3.933857, 7.854384], [4.314959, 3.890186, 15.403043], [0.380187, 0.075426, 1.916842], [0.434184, 0.1032, 9.43046], [0.403175, 0.120351, 16.966622], [2.365953, 2.843209, 1.93347], [2.316316, 2.8537, 9.43046], [2.33233, 2.80837, 16.961566], [1.145665, 1.560774, 4.092351], [1.185332, 1.567143, 11.626568], [1.124034, 1.600583, 19.106779], [3.920731, 1.134075, 3.49419], [3.935832, 1.183357, 11.006536], [3.936343, 1.268734, 18.574924], [1.604584, 4.316166, 4.102131], [1.565168, 4.317643, 11.626568], [1.415553, 4.233196, 18.999251], [4.339397, 3.885172, 3.497751], [4.315668, 3.933857, 11.006536], [4.228426, 4.01305, 18.619479], [5.057789, 5.380875, 5.671379], [5.066816, 5.3978, 13.202644], [3.191198, 2.627894, 5.6737], [3.184684, 2.6473, 13.202644], [3.01512, 2.758761, 20.819864], [0.053896, -0.10338, 0.044337], [0.0, 0.0, 7.544368], [-0.024829, 0.098441, 15.072323], [2.7505, 2.7505, 7.544368], [2.767971, 2.834375, 15.076204], [-0.029977, 0.086529, 3.809134], [0.0, 0.0, 11.316552], [0.028075, -0.073686, 18.825495], [2.775845, 2.843003, 3.799404], [2.7505, 2.7505, 11.316552], [2.691078, 2.645342, 18.835092], [2.765527, 5.311802, 1.895623], [2.791611, 5.290942, 9.43046], [2.777023, 5.294531, 17.000717], [5.496634, 2.55806, 1.896524], [5.459889, 2.540442, 9.43046], [5.459451, 2.582526, 17.036529], [2.702699, 0.237799, 5.668763], [2.709389, 0.210058, 13.202644], [0.044671, 2.983953, 5.666755], [0.041111, 2.960558, 13.202644], [-0.04774, 2.911187, 20.68411], [1.158323, 1.581767, 22.57038], [1.375008, 1.375492, 30.846119], [1.382634, 1.384306, 38.922679], [3.924015, 1.163931, 22.869377], [4.125508, 1.375008, 30.845997], [4.119709, 1.383333, 38.936698], [4.006649, 1.25905, 47.292357], [1.523129, 4.253669, 22.732046], [1.375492, 4.125992, 30.846119], [1.385995, 4.121451, 38.923098], [4.347041, 3.896312, 22.8256], [4.125992, 4.125508, 30.845997], [4.12078, 4.118119, 38.936905], [4.264744, 4.025098, 47.286347], [5.558195, 5.514888, 24.802474], [5.500938, 5.50098, 32.865867], [5.522462, 5.501544, 40.918256], [2.714716, 2.731334, 24.798334], [2.750562, 2.75048, 32.865867], [2.72947, 2.750121, 40.961392], [1.390231, 1.368485, 26.840567], [1.375008, 1.375492, 34.885616], [1.394767, 1.361321, 43.012876], [4.152438, 1.395476, 26.812233], [4.125508, 1.375008, 34.885738], [4.137971, 1.380932, 42.939377], [1.375416, 4.118229, 26.836663], [1.375492, 4.125992, 34.885616], [1.372279, 4.112411, 43.011028], [4.11328, 4.14557, 26.794322], [4.125992, 4.125508, 34.885738], [4.127058, 4.128312, 42.938002], [-0.16202, -0.106353, 20.839565], [-0.004072, -0.003806, 28.832554], [6.2e-05, 2e-05, 36.905486], [-0.082052, -0.004324, 44.994656], [2.762784, 2.751067, 28.832329], [2.750438, 2.75052, 36.905486], [2.860358, 2.745585, 45.019203], [-0.022002, 0.068754, 22.768524], [0.0, 0.0, 30.846058], [0.001139, -0.000404, 38.997446], [2.777581, 2.805835, 22.773429], [2.7505, 2.7505, 30.846058], [2.748961, 2.750095, 38.847244], [2.732887, 2.661619, -0.087448], [0.00986, -0.018575, 26.815241], [0.0, 0.0, 34.885677], [-0.00421, 0.008816, 43.099762], [2.756457, 2.729039, 26.818665], [2.7505, 2.7505, 34.885677], [2.756082, 2.758762, 42.855039], [2.7537, 5.484738, 24.847754], [2.750531, 5.500994, 32.865867], [2.753095, 5.503312, 40.944096], [5.517828, 2.751124, 24.83421], [5.500969, 2.750494, 32.865867], [5.501785, 2.752251, 40.943766], [2.730565, 0.043487, 20.740738], [2.754522, -0.004859, 28.836754], [2.750469, 6e-06, 36.905486], [2.755611, -0.007352, 44.980427], [0.004023, 2.746327, 28.836279], [3.1e-05, 2.750506, 36.905486], [0.011166, 2.758288, 44.980324]]}}, "run_times": ["r²SCAN relaxation of a strained layer in the DFT code, 4 runs (20 atoms): 36 to 50 s each on 16 vCPUs (AMD EPYC, Intel Xeon).", "r²SCAN bands and permittivity of a strained layer in the DFT code (20 atoms): 347 s on 16 vCPUs (Intel Xeon).", "r²SCAN, HSE06, dielectric-dependent hybrid and spin–orbit levels of a strained layer in the DFT code, 2 runs (20 atoms): 132 to 173 s each on 16 vCPUs (AMD EPYC, Intel Xeon).", "r²SCAN bands and permittivity of a strained layer in the DFT code (20 atoms): 59 s on 16 vCPUs (AMD EPYC).", "r²SCAN relaxation of the superlattice (120 atoms): 211 s on 16 vCPUs (AMD EPYC)."]}